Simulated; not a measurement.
{"formula": "YO(NO3)", "space_group": "Pcca", "property": "Seebeck coefficient against doping and temperature", "of": {"carriers": "electrons"}, "method": {"name": "Boltzmann equation at a constant relaxation time, on HSE06's bands with spin–orbit coupling, as our own script fitted them to its levels and r²SCAN's", "program": "The DFT code and BoltzTraP2 26.3.1", "known_error": "In our only tests with gaps over 1 eV in r²SCAN, on three oxides and TiCoSb, whose gaps reach 2.2 eV, it fell short of all 14 measured coefficients, typically by a third."}, "notes": ["BoltzTraP2 interpolated the bands from 150 k-points that symmetry leaves distinct, and misses further points near the edges by about 2 meV.", "Each mass is that of one parabolic band with as many electrons and the same conductivity or Seebeck coefficient.", "The values without an axis are for grains of all orientations side by side.", "While one sign of carrier conducts, the coefficient depends on how the relaxation time changes with energy, and not on its length. The second set of values has scattering in proportion to the density of states, which in doped crystals missed measurements by more, nearly always falling short, and sometimes had the wrong sign.", "Doping only moves the Fermi level in the static crystal's bands, which is crude at 10²¹ per cm³. Phonon drag and polarons are left out, and whether the crystal can be so doped or so heated isn't calculated.", "The remaining notes are on the crystal's structure and ground state.", "The gap in r²SCAN+rVV10 is typically 20 to 30% too narrow, by our tests."], "caution": "Some of these results are doubtful; see the notes after them.", "values": {"net_doping_per_cm3": [1e+18, 1e+19, 1e+20, 1e+21], "seebeck_coefficient_microvolt_per_K": {"300 K": [-788, -589, -391, -189], "600 K": [-826, -628, -429, -228], "900 K": [-850, -652, -453, -253]}, "seebeck_coefficient_with_scattering_by_density_of_states_microvolt_per_K": {"300 K": [-795, -596, -398, -196], "600 K": [-826, -627, -428, -226], "900 K": [-848, -650, -451, -251]}, "seebeck_coefficient_by_axis_microvolt_per_K": {"a": {"300 K": [-786, -588, -389, -188], "600 K": [-819, -621, -422, -220], "900 K": [-837, -638, -439, -238]}, "b": {"300 K": [-762, -564, -365, -165], "600 K": [-797, -598, -399, -197], "900 K": [-818, -620, -421, -220]}, "c": {"300 K": [-792, -593, -395, -193], "600 K": [-834, -636, -437, -237], "900 K": [-862, -663, -464, -265]}}, "conductivity_over_relaxation_time_1e18_per_ohm_m_s": {"300 K": [0.0023, 0.023, 0.23, 2.3], "600 K": [0.002, 0.02, 0.2, 2.0], "900 K": [0.0017, 0.017, 0.17, 1.7]}, "conductivity_over_relaxation_time_by_axis_1e18_per_ohm_m_s": {"a": {"300 K": [0.0029, 0.029, 0.29, 2.9], "600 K": [0.0025, 0.025, 0.25, 2.4], "900 K": [0.0021, 0.021, 0.2, 2.0]}, "b": {"300 K": [0.00039, 0.0039, 0.039, 0.36], "600 K": [0.00028, 0.0028, 0.028, 0.26], "900 K": [0.00021, 0.0021, 0.02, 0.19]}, "c": {"300 K": [0.0036, 0.036, 0.36, 3.6], "600 K": [0.0033, 0.033, 0.33, 3.2], "900 K": [0.0029, 0.029, 0.29, 2.9]}}, "fermi_level_above_the_conduction_band_bottom_eV": {"300 K": [-0.19, -0.13, -0.07, 0.0], "600 K": [-0.41, -0.29, -0.17, -0.04], "900 K": [-0.65, -0.47, -0.29, -0.1]}, "conductivity_mass_in_electron_masses": {"300 K": [12, 12, 12, 12], "600 K": [14, 14, 14, 14], "900 K": [16, 16, 16, 17]}, "seebeck_mass_in_electron_masses": {"300 K": [9.8, 9.8, 9.7, 8.7], "600 K": [6.6, 6.6, 6.5, 6.1], "900 K": [5.3, 5.3, 5.2, 5.0]}, "highest_power_factor_over_relaxation_time_1e10_W_per_m_K2_s": {"300 K": 8.1, "600 K": 10, "900 K": 11}, "doping_at_that_power_factor_per_cm3": {"300 K": 1e+21, "600 K": 1e+21, "900 K": 1e+21}, "seebeck_coefficient_at_that_power_factor_microvolt_per_K": {"300 K": -189, "600 K": -228, "900 K": -253}, "gap_of_these_bands_eV": 4.53}, "structure": {"cell": {"a": 5.449, "b": 9.185, "c": 5.45}, "sites": [["Y", "4c", 0, 0.1228, 0.25], ["N", "4c", 0, 0.6434, 0.25], ["O", "4c", 0, 0.5136, 0.25], ["O", "4d", 0.25, 0, 0.0105], ["O", "8f", 0.1404, 0.2823, 0.8926]], "relaxed_in": "r²SCAN+rVV10", "starting_structure": "a calculated one from the Materials Project"}, "ground_state": {"method": "r²SCAN+rVV10", "program": "dft", "energy_above_hull_meV_per_atom": 0, "magnetic_order": "none"}, "notes_on_the_results": {"notes": ["The electrons are so heavy that they may hop rather than move in bands, which the calculation assumes.", "The bands are r²SCAN's, corrected by a fit to HSE06's own levels at 50 k-points. Near the edges the fit misses a point that is left out of it by about 7 meV, on average.", "The bands have a gap of 4.53 eV, against a gap of 3.30 eV in r²SCAN with spin–orbit coupling.", "Within 0.3 eV of their bottom, the conduction bands have minima at the zone-boundary point k = (0, 0.5, 0) (one valley), at the zone-boundary point k = (0.5, 0, 0.5) (one valley, 0.24 eV higher) and at the zone-boundary point k = (0.5, 0.5, 0.5) (one valley, 0.24 eV higher). Here k is in the reciprocal axes of the conventional cell. Near the valence band's top the fit misses one of HSE06's own levels by 47 meV. Valleys with a barrier of under 15 meV between them count as one.", "The highest power factor is sought among the dopings of 10¹⁷ to 10²¹ per cm³ that give the coefficient the carriers' own sign, and leave the Fermi level within 0.5 eV of the gap. At 300, 600 and 900 K it is still rising at one of those limits.", "The remaining notes are on the crystal's structure and ground state.", "Only estimates put some other structures of this formula higher, so one may still be lower. They rest partly on a stored DFT result in the DFT code's r²SCAN, shifted by a fit to the scale of the DFT code's r²SCAN+rVV10, and partly on a structure that a learned potential relaxed, and DFT didn't."]}, "run_times": {"this_property": ["r²SCAN single point (24 atoms, 36 k-points): 9 s on 4 vCPUs (AMD EPYC).", "r²SCAN single point (24 atoms, 150 k-points): 8 s on 16 vCPUs (AMD EPYC).", "r²SCAN single point with band energies (24 atoms, 36 k-points, bands at 72 k-points): 12 s on 16 vCPUs (AMD EPYC).", "r²SCAN single point with band energies, 2 runs (24 atoms, 36 k-points): 13 s (bands at 14 k-points) and 15 s (bands at 27 k-points) on 4 vCPUs (AMD EPYC).", "r²SCAN+SOC single point with band energies, 5 runs (24 atoms, 36 k-points): from 16 s (bands at 4 k-points) to 64 s (bands at 77 k-points) on 16 vCPUs, summing to 2.7 min.", "Gaussian-process model of a hybrid's correction to the bands, 4 runs: 1 to 2 s each on 4 vCPUs (AMD EPYC), summing to 6 s.", "HSE06+SOC single point with band energies, 4 runs (24 atoms, 18 k-points, light settings): from 66 s (bands at 9 k-points) to 1.8 min (bands at 12 k-points) on 32 vCPUs (Intel Xeon), summing to 6.0 min.", "BoltzTraP2, band interpolation and Boltzmann transport (24 atoms, 14 bands, 150 irreducible k-points): 4 s on 4 vCPUs (AMD EPYC).", "BoltzTraP2, band interpolation and search for valleys (24 atoms, 14 bands, 150 irreducible k-points): 2 s on 4 vCPUs (AMD EPYC).", "Together these used 4.1 vCPU-hours."]}}